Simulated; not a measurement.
{"formula": "PrH2", "space_group": "Fm-3m", "property": "relaxed structure and ground state", "method": {"name": "PBE", "program": "VASP 6.6.1", "in_general": "The crystal is relaxed with density functional theory in VASP, a plane-wave PAW code, using PBE, a GGA functional, with spin. DFT starts from a learned potential's guess (PET-MAD or PET-OMat) where that lies near the starting structure, and from the starting structure too where the guess goes far. A few collinear magnetic orders are tried wherever a moment survives, and the relaxation keeps the starting symmetry unless such an order lowers it. All this is at 0 K, for perfectly ordered crystals, without zero-point energy, spin–orbit coupling, a Hubbard U or long-range dispersion forces. VASP gives the energies, forces and stresses, and our own optimiser moves the atoms and the cell, with the stress corrected for the finite cutoff.", "caveats": ["Holding 4f in the core can leave false steps in formation energy against La and Lu, which keep it in the valence. We haven't measured them in PBE. A frozen 4f shell overstates the lanthanides' contraction. In our r²SCAN tests against measured cells, insulators' volumes were typically 2% too large with Pr or Nd and 1 to 2% too small with Dy to Tm, against 0.5% too large with Y, La or Lu.", "Our PAW files hold the 4f electrons of Pr in the core, as those of a trivalent ion, so its 4f moments and levels are left out unless a method treats that shell by name."]}, "notes": ["Pr is calculated as trivalent, with its 4f electrons held in the core, so their moment and levels are left out.", "Holding 4f in the core can leave false steps in formation energy against La and Lu, which keep it in the valence. We haven't measured them in PBE. A frozen 4f shell overstates the lanthanides' contraction. In our r²SCAN tests against measured cells, insulators' volumes were typically 2% too large with Pr or Nd and 1 to 2% too small with Dy to Tm, against 0.5% too large with Y, La or Lu."], "values": {"volume_Å3_per_atom": 14.3, "density_g_per_cm3": 5.53, "formation_energy_eV_per_atom": -0.613, "band_gap_eV": 0.0, "magnetic_order_without_4f_moments": "none"}, "structure": {"cell": {"a": 5.556}, "sites": [["Pr", "4a", 0, 0, 0], ["H", "8c", 0.25, 0.25, 0.25]], "relaxed_in": "PBE", "starting_structure": "a measured one, of the deuterated compound, from the Crystallography Open Database", "before_relaxation": {"space_group": "Fm-3m", "cell": {"a": 5.491}, "sites": [["Pr", "4a", 0, 0, 0], ["H", "8c", 0.25, 0.25, 0.25]]}}, "measured": ["Measured at an unlisted temperature: a = 5.491 Å (Arons and Cable, Solid State Communications 55, 835, 1985; COD 1537670). That crystal had deuterium in place of hydrogen. The relaxed volume is 3.6% larger."], "notes_on_the_results": {"notes": ["Relaxed PrH₂: space group Fm-3m, 3 atoms in the primitive cell, 14.30 Å³ per atom, 5.53 g/cm³", "Neighbours: Pr has 8 H at 2.41 Å and 12 Pr at 3.93 Å [PrH₈ cube]. H has 4 Pr at 2.41 Å.", "Formation energy: −0.613 eV per atom, from double hcp Pr (space group P6_3/mmc) and H₂ molecules.", "Magnetism: no moments. No lower state came from starting with parallel spins. The first, coarse run had moments, which died in the relaxation. Pr's 4f moment is left out, since its 4f electrons are held in the core.", "Band gap (PBE): none, so it is a metal. The density of states at the Fermi level, averaged over about 0.1 eV, is 0.28 per eV per atom."]}, "run_times": {"this_calculation": ["VASP, PBE single point, 3 runs (3 atoms, light settings): from 5 s (8×8×8 k-mesh) to 7 s (8×8×8 k-mesh, spin-polarised) on 16 vCPUs, summing to 19 s.", "The learned potential PET-OMat, finite-difference Hessian to precondition DFT's relaxation, 3 runs (3 atoms): 10 to 12 s each on 4 vCPUs (Intel Xeon), summing to 33 s.", "VASP, PBE relaxation, 3 runs (3 atoms, 2 steps): from 15 s to 19 s (both of those: 8×8×8 k-mesh, spin-polarised) on 16 vCPUs, summing to 49 s.", "VASP, PBE single point with band energies (3 atoms, 1,024 k-points, bands at 108 k-points): 9 s on 16 vCPUs (Intel Xeon).", "Together these used 23 vCPU-minutes."]}}